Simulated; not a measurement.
{"formula": "SrPS4", "space_group": "P-1", "property": "Seebeck coefficient against doping and temperature", "of": {"carriers": "electrons"}, "method": {"name": "Boltzmann equation at a constant relaxation time, on r²SCAN's bands with spin–orbit coupling and without rVV10", "program": "The DFT code and BoltzTraP2 26.3.1", "known_error": "In our only tests with gaps over 1 eV in r²SCAN, on three oxides and TiCoSb, whose gaps reach 2.2 eV, it fell short of all 14 measured coefficients, typically by a third."}, "notes": ["BoltzTraP2 interpolated the bands from 400 k-points that symmetry leaves distinct, and misses further points near the edges by about 1 meV.", "Each mass is that of one parabolic band with as many electrons and the same conductivity or Seebeck coefficient.", "The values without an axis are for grains of all orientations side by side. In so low a symmetry the axes are the conductivity's principal ones, which are found anew at each doping and temperature.", "While one sign of carrier conducts, the coefficient depends on how the relaxation time changes with energy, and not on its length. The second set of values has scattering in proportion to the density of states, which in doped crystals missed measurements by more, nearly always falling short, and sometimes had the wrong sign.", "The highest power factor is sought among the dopings of 10¹⁷ to 10²¹ per cm³ that give the coefficient the carriers' own sign, and leave the Fermi level within 0.5 eV of the gap.", "Doping only moves the Fermi level in the static crystal's bands, which is crude at 10²¹ per cm³. Phonon drag and polarons are left out, and whether the crystal can be so doped or so heated isn't calculated.", "The remaining notes are on the crystal's structure and ground state.", "The gap in r²SCAN+rVV10 is typically 20 to 30% too narrow, by our tests."], "structure": {"cell": {"a": 6.188, "b": 6.975, "c": 7.587, "alpha": 81.8, "beta": 86.6, "gamma": 66.59}, "sites": [["Sr", "2i", 0.1704, 0.236, 0.2793], ["P", "2i", 0.2091, 0.2168, 0.7544], ["S", "2i", 0.0828, 0.6813, 0.0974], ["S", "2i", 0.2561, 0.9545, 0.6453], ["S", "2i", 0.2805, 0.4379, 0.5899], ["S", "2i", 0.4898, 0.8658, 0.078]], "relaxed_in": "r²SCAN+rVV10", "starting_structure": "a calculated one from the Alexandria database"}, "values": {"net_doping_per_cm3": [1e+18, 1e+19, 1e+20, 1e+21], "seebeck_coefficient_microvolt_per_K": {"300 K": [-691, -493, -296, -105], "600 K": [-741, -542, -344, -141], "900 K": [-759, -560, -362, -157]}, "seebeck_coefficient_with_scattering_by_density_of_states_microvolt_per_K": {"300 K": [-661, -463, -270, -105], "600 K": [-743, -544, -347, -156], "900 K": [-775, -576, -378, -180]}, "seebeck_coefficient_by_axis_microvolt_per_K": {"best conducting": {"300 K": [-690, -492, -294, -109], "600 K": [-746, -548, -349, -150], "900 K": [-765, -567, -368, -163]}, "second": {"300 K": [-681, -483, -286, -93], "600 K": [-726, -528, -329, -124], "900 K": [-745, -546, -347, -142]}, "third": {"300 K": [-730, -531, -332, -122], "600 K": [-759, -561, -361, -152], "900 K": [-770, -572, -373, -165]}}, "conductivity_over_relaxation_time_1e18_per_ohm_m_s": {"300 K": [0.01, 0.1, 1.0, 9.4], "600 K": [0.0089, 0.089, 0.88, 8.1], "900 K": [0.0077, 0.077, 0.76, 7.0]}, "conductivity_over_relaxation_time_by_axis_1e18_per_ohm_m_s": {"best conducting": {"300 K": [0.015, 0.15, 1.5, 13], "600 K": [0.013, 0.13, 1.3, 12], "900 K": [0.011, 0.11, 1.1, 11]}, "second": {"300 K": [0.013, 0.13, 1.2, 11], "600 K": [0.0098, 0.098, 0.96, 8.3], "900 K": [0.0079, 0.079, 0.78, 6.8]}, "third": {"300 K": [0.0038, 0.038, 0.39, 4.4], "600 K": [0.004, 0.04, 0.4, 4.0], "900 K": [0.0037, 0.037, 0.37, 3.5]}}, "fermi_level_above_the_conduction_band_bottom_eV": {"300 K": [-0.15, -0.09, -0.03, 0.06], "600 K": [-0.35, -0.23, -0.11, 0.04], "900 K": [-0.56, -0.38, -0.2, 0.01]}, "conductivity_mass_in_electron_masses": {"300 K": [2.7, 2.7, 2.7, 3.0], "600 K": [3.2, 3.2, 3.2, 3.5], "900 K": [3.7, 3.7, 3.7, 4.0]}, "seebeck_mass_in_electron_masses": {"300 K": [4.6, 4.6, 4.6, 3.8], "600 K": [3.4, 3.4, 3.3, 2.8], "900 K": [2.6, 2.6, 2.6, 2.2]}, "highest_power_factor_over_relaxation_time_1e10_W_per_m_K2_s": {"300 K": 13, "600 K": 18, "900 K": 18}, "doping_at_that_power_factor_per_cm3": {"300 K": 4e+20, "600 K": 6e+20, "900 K": 7e+20}, "seebeck_coefficient_at_that_power_factor_microvolt_per_K": {"300 K": -171, "600 K": -186, "900 K": -196}, "gap_of_these_bands_eV": 2.35}, "ground_state": {"method": "r²SCAN+rVV10", "program": "dft", "energy_above_hull_meV_per_atom": 61, "magnetic_order": "none"}, "notes_on_the_results": {"notes": ["The bands have a gap of 2.35 eV, against a gap of 2.35 eV without spin–orbit coupling.", "Within 0.3 eV of their bottom, the conduction bands have minima at the zone-boundary point k = (0.5, 0, 0) (one valley). Here k is in the reciprocal axes of the conventional cell. Valleys with a barrier of under 15 meV between them count as one."]}, "run_times": {"this_property": ["r²SCAN single point (12 atoms, 48 k-points): 13 s on 4 vCPUs (AMD EPYC).", "r²SCAN single point (12 atoms, 140 k-points): 9 s on 16 vCPUs (AMD EPYC).", "r²SCAN single point with band energies (12 atoms, 48 k-points, bands at 102 k-points): 10 s on 16 vCPUs (AMD EPYC).", "r²SCAN single point with band energies (12 atoms, 48 k-points, bands at 14 k-points): 16 s on 4 vCPUs (AMD EPYC).", "r²SCAN+SOC single point with band energies, 3 runs (12 atoms, 48 k-points): from 14 s (bands at 60 k-points) to 69 s (bands at 309 k-points) on 16 vCPUs, summing to 2.2 min.", "BoltzTraP2, band interpolation and Boltzmann transport (12 atoms, 10 bands, 400 irreducible k-points): 8 s on 4 vCPUs (AMD EPYC).", "BoltzTraP2, band interpolation and search for valleys (12 atoms, 10 bands, 400 irreducible k-points): 5 s on 4 vCPUs (AMD EPYC).", "Together these used 43 vCPU-minutes."]}}